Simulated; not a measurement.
{"film": "CoSi2", "face": "CoSi₂(111)", "precursor": "CoCl2", "co_reactants": ["SiH2I2"], "about": "A calculated cycle of thermal atomic layer deposition (ALD), in growth on one face of the film itself, so it says nothing of nucleation on another material. Its values are calculated, and use a measurement only where they say so. The precursor and the process may never have been tried, and volatility wasn't calculated. * marks an adsorbed species, (g) a gas and (s) a solid. Formulas show which atoms are joined, and no multiple bonds.", "caveat": "In rev-vdW-DF2's tests of this slab with Cl, CO and an adatom, a finer k-mesh than the energies' moved an energy of adsorption by up to 0.02 eV (1.6%), a wider cell (where the site was the same) by 0.01 eV (1.2%), and more held layers by 0.09 eV (7.5%), where the percentages are of those energies' mean size.", "series": ["Thermal ALD on CoSi₂(111) with SiH2I2, in which the metal's precursor changes", "Thermal ALD on CoSi₂(111) from CoCl2, in which the co-reactant changes", "Thermal ALD from CoCl2 and SiH2I2, in which the film or its face changes"], "conditions": "CoCl2 at 10 Pa for 2 s, then SiH2I2 at 100 Pa for 10 s, each followed by 5 s in vacuum. Single CoCl2 units are in equilibrium with larger molecules, which are taken to land as such units with no barrier.", "method": {"slab": "The slab was cut from the crystal at rev-vdW-DF2's lattice (a = 5.349 Å), and is 10.7 Å thick, with its lowest 50% of atoms held and Si outermost. In rev-vdW-DF2 it had the lowest surface energy of 18 endings of 9 low-index faces that aren't polar, each in its smallest cell, at chemical potentials midway between those of the film's equilibria with its two neighbouring solids.", "dft": "Plane-wave PAW DFT in our DFT code. Each adsorbed fragment and each step was calculated alone on a slab about 11 to 14 Å wide. Learned potentials proposed poses and paths, and rev-vdW-DF2 gave the structures and the adsorbates' harmonic vibrations. r²SCAN+rVV10, optB88-vdW and RPBE are single points on those. optB88-vdW is close kin to rev-vdW-DF2, so their agreement shows little. RPBE has no dispersion, and can leave a molecule unbound on those structures, which acts as a false barrier to its landing, so its kinetics means little for bulky precursors.", "network": "The steps were listed by rule: the loss of each ligand, the scissions of small fragments, chosen transfers of H and of ligands, and the ways to volatile products. A step outside that list may be faster. A metal complex or silane that any of our cycles doses is taken only in the pose in which it lands, even where a step makes it on the face. Some have a form that is lower by 0.2 to about 2 eV, so such a step can be far too slow.", "rates": "Harmonic transition-state theory, on the adsorbates' own modes less a saddle's lowest, with those under 50 cm⁻¹ raised to that, and ideal gases with their full entropy. There's no tunnelling, and equivalent paths count once. Diffusion and a molecule's landing in its adsorbed state are assumed to have no barrier. An atom joins or leaves a solid, with no barrier, as a bare adatom. On a flat face a lone one usually lies well above the solid, so the last ligand may leave more easily at a real step or island. A metal atom can also do so with one of the face's O, as at a kink, and in a further run with one halogen. Either can give etching, which may or may not be real. Where DFT's layers of a compound film's own elements, or of Al or Zn, gather into islands, atoms also pass straight between those and the solids, which can speed etching as well as growth, though a step's values are a lone adatom's. Other atoms first have to leave theirs.", "simulation": "Our own mean-field rate equations, with 15 sites a nm² and nothing fitted to measurements, ran from the clean face for up to 100 cycles. Residues can go on building up for thousands, so even a growth that isn't marked as still changing may later fall, or stop. By-products never return, one with a metal, Si or B but no C or H leaves no faster than its vapour pressure in that functional allows (where it isn't also a reactant, and the calculated solids and 100 Pa of O2 can make it up; RPBE's is often many powers of ten above the others', and can give false etching), and the face keeps its structure. In a cycle, residues stay on top and block the face, and a solid that their chemical potentials favour is only noted. The precursor was also run by itself, on the steps that all its cycles on this face share, and once more with its metal's carbides, nitrides, oxides and phosphides free to grow and one atomic layer of the film within reach. Any carbon of its own can also become graphite, with no barrier, in a third such run, and in no other. In those three its own O, and its N except on a nitride, are crowded as its other fragments are. No other solid has a surface of its own, so the model can miss the growth of an oxide that ends a real window. The cycles ended sooner only where they repeated exactly, or were very slow to integrate. Any others are marked as still changing if their deposit varied by over 5% plus 0.005 atoms a nm² in the last 30, unless they swing. A swing's mean can depend on the time steps. The metal and each calculated compound of the film's two elements can grow, with no barrier to nucleation or to mixing, though a bare metal atom reaches a compound only through its pure solid, and one atomic layer of the earlier film can react in each cycle, or in the whole of a reactant's run by itself. Many windows rest on that depth. Si or B that nothing takes up stays adsorbed, so its dose limits itself by assumption. Bare foreign adatoms that are under 1e-20 a site name no solid, unless the face also holds islands of them, or bare carbon chains.", "crowding": "A fragment's binding weakens as in DFT's layers of it, or of one with the same two or more atoms other than H, and steeply beyond the densest, which a small cell can make too sharp for a large ligand. Any other, and NH3, is raised by the layer's spreading pressure times its van der Waals footprint, and if it's volatile by at most its binding. Any attraction in DFT's layers is left out, unless single atoms gather into islands. A gas with a calculated vapour pressure counts as volatile above 1e-4 Pa, a sharp switch that can itself start or stop the growth. Only this cycle's own layers lend their curves, so another cycle on this face may crowd the same fragment differently. A molecule that may lie on top of the layer takes almost no room, so one that evaporates slowly can pile up past a layer. A metal complex's saddle is raised as its reactants are, and any other by the mean of its two sides. There are no hydrogen bonds between unlike species, so NH3 and H2O are hindered too much. In 5678 of our rev-vdW-DF2 calculations of a fragment or a saddle in a layer of another, made after this rule was chosen, the mean rise was 0.52 eV, and 0.80 eV by this rule, whose mean error was 0.50 eV (77% of the rises' mean size). 40% of those layers were of O, CO, Cl or F, and 75% on pure metals. A full layer can jam, since a step's products need their whole size in it, which can give a false lack of growth. Growth can be very sensitive to those sizes: making one residue 7% smaller cut one cycle's a hundredfold, and giving fragments that differ only in H their own sizes, in place of one, moved some onsets by over 200 K, in several functionals alike. The model also assumes that H crowds only H, that bare metal atoms crowd only each other, that a co-reactant's own O, N, halogen, Si, B, Al or Zn species crowd only each other (but for O beside a halide or oxide precursor), and that all the rest crowd each other. In DFT's layers those groups do crowd each other. The assumption stands in for a real layer's defects and for reactions on top of it, so the groups' amounts can add up to more than a real face holds. One further run has a single group."}, "checks_against_measurements": ["This model missed our pass mark against published processes (70% of each outcome right, and temperatures within 50 K, better than guessing their median and 75% in order). So did an earlier version, whose cases guided its changes. It ran at its own doses, on flat faces, and is fitted to no case, but wasn't built blind to any. Growth counted, self-limited or not, at any temperature that the paper tried, unless one foreign solid stayed favoured. The figures are rev-vdW-DF2's. Its new cases are too few for a pass. Of 6 processes that grew the metal, it grew it in 3, but all of those are just old cases with one more dose. In 6 that grew an oxide or a nitride, it grew no metal, but nothing else either. For 7 precursors, its temperatures of decomposition were a mean 219 K from the published ones (42% of the absolute temperature; +162 K with its sign), or 120 K (23%; +40 K) if their carbon can become graphite, against 85 K for guessing their median. Many of the published ones are only upper bounds, and one is disputed. On the old cases, which are no test of the changes, it grew the metal in 19 of the 24 that did (RPBE in 4, and rev-vdW-DF2 in 2 if every adsorbate crowds every other), and wrongly in 3 of the 11 that didn't. It was off by 78 K (16%; +58 K) in 18 lowest reported temperatures of growth, against 47 K for guessing, and by 267 K (50%; +255 K) in 8 of decomposition, or 126 K (24%; +37 K) with graphite, against 86 K. Temperatures outside 50 to 650 °C count as those ends, and without graphite 9 of the 15 precursors didn't decompose below 650 °C. Most of the processes that grew the metal burn the ligands of Ru, Rh or Ir, and none confirms the model's growth from a chloride, or of a silicide or an aluminide.", "Against the tabulated enthalpies of 26 whole reactions of 12 precursors (halides, carbonyls and RuO₄), for each molecule of precursor, the mean absolute error was 1.57 eV (47% of the mean size) in rev-vdW-DF2, 1.59 (47%) in r²SCAN+rVV10, 1.94 (57%) in optB88-vdW and 1.76 (52%) in RPBE. Every one was too far uphill in every method, so the methods' spread doesn't show this error. VASP repeated three of them in all but RPBE, and was a further 0.05 to 0.36 eV uphill (2% to 13% of the error). In rev-vdW-DF2, 93 differences between them of over 0.3 eV (5.1 on average) were 15% off, and 95% had the right sign. So rev-vdW-DF2 missed our pass mark (0.5 eV and 15%). For 3 that burn two precursors' ligands, the mean absolute error was 5.53 eV (8.9% of the mean size) in rev-vdW-DF2, 4.46 (7.1%) in r²SCAN+rVV10, 5.67 (9.1%) in optB88-vdW and 4.88 (7.8%) in RPBE. So rev-vdW-DF2 missed our pass mark (the same).", "Against 15 barriers of small molecules on Ru, Rh, Ir and NiAl, derived from measurements (three are those of functionals that match molecular beams, one of them RPBE), the mean absolute error was 0.41 eV (46% of the mean size) in rev-vdW-DF2, 0.50 (55%) in r²SCAN+rVV10, 0.35 (39%) in optB88-vdW and 0.16 (18%) in RPBE. On average rev-vdW-DF2 put the 7 from the gas 0.56 eV (77%) too low, the 5 splittings on the surface 0.29 eV (31%) too low and the 3 recombinations 0.28 eV (22%) too high. In rev-vdW-DF2, 29 differences between them of over 0.2 eV (0.87 on average) were 58% off, and 86% had the right sign. So rev-vdW-DF2 missed our pass mark (0.2 eV and 25%, with differences under 50% off and 85% right in sign). RPBE met it. Trends between faces are barely tested. No measured case had a halogen, a precursor or a large ligand, or was on Mo or a silicide.", "Against 9 binding energies of H, O and small molecules on Ru, Rh and Ir, derived from measurements, the mean absolute error was 0.33 eV (29% of the mean size) in rev-vdW-DF2, 0.49 (43%) in r²SCAN+rVV10, 0.33 (29%) in optB88-vdW and 0.29 (25%) in RPBE. In rev-vdW-DF2, all of them were too strong. RPBE's error is mostly that of NH₃ and two alkanes, which it binds too weakly or not at all. In rev-vdW-DF2, 7 differences between them of over 0.2 eV (0.61 on average) were 25% off, and 100% had the right sign. So rev-vdW-DF2 missed our pass mark (0.2 eV and 25%, with differences under 50% off and 85% right in sign). Trends between faces are barely tested. No measured case had a halogen, a precursor or a large ligand, or was on Mo or a compound."], "this_network": {"fragments": 44, "steps": {"with a saddle": 59, "with no saddle on their lowest proposed path": 1, "with an estimated top": 1, "dropped, since a fragment of theirs falls apart by itself": 1, "left out for want of a value": 1}, "layers": 8, "left_out": ["SiI* + H* → HI* + Si*"]}, "how_steps_are_given": "Each functional's list is the reaction energy and the barrier (electronic, in eV), and log10 of the rate constant per second at 200, 300 and 400 °C. All are for the bare face, and count from reactants that lie apart, so crowding changes them. A rate is the constant times each reactant's coverage, and a landing's is for one site at its dose's pressure. The bonds and the prefactor are rev-vdW-DF2's, and the prefactor goes with the electronic barrier at 300 °C. The lists of fastest steps rank only scissions, chosen transfers and desorption, and not additions or most other reverse steps, which may be faster.", "cycle": {"simulation": "rev-vdW-DF2's at 250 °C", "outcome": "unlimited growth, off the film's composition, with solid CoCl2 favoured", "its last cycle's balance for each Co atom, to two figures, without traces but with side reactions, which an endless supply of gas can make huge": "0.51 [CoCl2]2(g) → Co(s) + 0.95 Cl2(g)", "doubt": "For its gases to leave at 250 °C, the model's crowding has to weaken their binding: Cl2's by at least 1.8 eV. On a real face they may stay, or react in another way.", "route": "One closed route along that cycle's net flows, for one unit of Co. Others run beside it, so its net reaction needn't be the balance. By rev-vdW-DF2's free energies, about 1e-5 Pa of each by-product would stop it, and the model lets none build up. On balance this route takes up no SiH2I2.", "net": {"reaction": "1/2 [CoCl2]2(g) → Co(s) + Cl2(g)", "electronic energy, and free energy at 200, 300 and 400 °C with each gas at 1 bar, in eV": {"rev-vdW-DF2": [1.0, 0.86, 0.83, 0.81], "r²SCAN+rVV10": [1.73, 1.59, 1.56, 1.54], "optB88-vdW": [1.14, 0.99, 0.97, 0.94], "RPBE": [1.41, 1.27, 1.24, 1.22]}, "agreement": "The functionals agree on the sign at 300 °C, where they differ by up to 0.73 eV, or 63% of its mean size.", "by_other_methods": {"about": "Enthalpy at 298 K, partly from measurement. The gases and the solid's free atoms are in each method, in Gaussians, with rev-vdW-DF2's vibrations. The atoms condense by their elements' measured enthalpies of sublimation (CRC Handbook, 2000), and a compound forms from its elements in rev-vdW-DF2. It has no spin–orbit coupling, whose lowering of a heavy atom would put deposition further downhill. No rate or simulation uses it. Against the tabulated enthalpies of 12 reductions of gaseous halides and oxides by H₂, the mean absolute error was 0.46 eV (20% of the mean size) in ωB97M-V, 0.55 (23%) in ωB97M(2) and 0.35 (15%) in CCSD(T). So ωB97M-V missed our pass mark (0.5 eV and 15%). On the 26 reactions by which the slabs' methods were checked, the mean absolute error was 0.72 eV (21% of the mean size) in ωB97M-V, 0.85 (25%) in ωB97M(2) and 0.32 (9.4%) in CCSD(T). On the 3 that burn ligands, the mean absolute error was 1.68 eV (2.7% of the mean size) in ωB97M-V, 1.68 (2.7%) in ωB97M(2) and 0.32 (2.1%) in CCSD(T) (on the 1 that gave a value). No scored case had Rh or Ir. The double hybrid ωB97M(2) can break down on Ni and Co complexes: it gives 4.0 eV for Ni(CO)4 → Ni + 4 CO, over twice CCSD(T)'s 1.9. No scored case had Co.", "enthalpy_at_25_°C_eV": {"ωB97M-V": 1.66, "ωB97M(2)": 1.85}}}, "doses": [{"dose": "CoCl2", "sum": "1/2 [CoCl2]2(g) → Co(s) + Cl2(g)", "steps": [{"step": "[CoCl2]2(g) → 2 CoCl2*", "times": "1/2", "rev-vdW-DF2": [-5.55, 0.0, 3.7, 3.6, 3.3], "r²SCAN+rVV10": [-4.56, 0.0, 3.7, 3.5, 2.7], "optB88-vdW": [-5.26, 0.0, 3.7, 3.6, 3.1], "RPBE": [-3.68, 0.0, 3.1, 1.4, 0.1]}, {"step": "CoCl2* → CoCl* + Cl*", "rev-vdW-DF2": [-0.06, 0.24, 10.2, 10.6, 10.9], "r²SCAN+rVV10": [-0.07, 0.3, 9.5, 10.1, 10.4], "optB88-vdW": [-0.04, 0.26, 10.0, 10.5, 10.8], "RPBE": [-0.05, 0.31, 9.4, 10.0, 10.4], "bonds_at_the_saddle": "Co–Cl 2.66 Å", "log10_prefactor": 12.7}, {"step": "CoCl* → Co* + Cl*", "rev-vdW-DF2": [-0.01, 8.1, 8.9, 9.5], "r²SCAN+rVV10": [-0.33, 0.17, 10.9, 11.2, 11.4], "optB88-vdW": [0.01, 0.46, 7.8, 8.6, 9.3], "RPBE": [0.02, 0.52, 7.2, 8.2, 8.8], "bonds_at_the_saddle": "Co–Cl 2.71 Å", "log10_prefactor": 12.7}, {"step": "2 Cl* → Cl2(g)", "note": "No minimum was found for Cl2*, whose pieces stand for it.", "rev-vdW-DF2": [3.61, 3.61, -22.1, -15.6, -11.0], "r²SCAN+rVV10": [4.12, 4.12, -27.6, -20.1, -14.8], "optB88-vdW": [3.59, 3.59, -21.9, -15.4, -10.8], "RPBE": [2.9, 2.9, -14.6, -9.3, -5.7], "log10_prefactor": 16.2}, {"step": "Co* → Co(s)", "reaction_energy_eV": {"rev-vdW-DF2": 0.24, "r²SCAN+rVV10": 0.29, "optB88-vdW": 0.21, "RPBE": 0.38}}]}]}, "competing_reactions": {"fastest_steps_of_each_reactant_and_ligand": {"CoCl2*": [{"step": "CoCl2* → CoCl* + Cl*", "values": "as above"}, {"step": "CoCl2* + Si* → CoCl* + SiCl*", "rev-vdW-DF2": [-0.31, 0.51, 7.4, 8.4, 9.0], "r²SCAN+rVV10": [-0.45, 0.58, 6.6, 7.7, 8.5], "optB88-vdW": [-0.29, 0.41, 8.5, 9.2, 9.8], "RPBE": [-0.54, 0.56, 6.9, 7.9, 8.7], "bonds_at_the_saddle": "Co–Cl 3.50 Å, Cl–Si 2.96 Å", "log10_prefactor": 12.8}, {"step": "CoCl2* + SiI3* → CoCl* + SiClI3*", "note": "In DFT further bonds parted beyond its top.", "rev-vdW-DF2": [2.6, 4.5, 5.8], "r²SCAN+rVV10": [1.18, 1.18, 0.3, 2.5, 4.2], "optB88-vdW": [0.78, 0.82, 4.3, 5.8, 6.9], "RPBE": [0.57, 1.06, 1.8, 3.8, 5.2], "bonds_at_the_saddle": "Co–Cl 2.44 Å, Cl–Si 2.91 Å", "log10_prefactor": 12.9}, {"step": "CoCl2* → CoCl2(g)", "rev-vdW-DF2": [3.55, 3.55, -19.6, -13.1, -8.6], "r²SCAN+rVV10": [2.99, 2.99, -13.6, -8.2, -4.4], "optB88-vdW": [3.37, 3.37, -17.6, -11.5, -7.3], "RPBE": [2.37, 2.37, -6.9, -2.7, 0.2], "log10_prefactor": 18.1}], "SiH2I2*": [{"step": "SiH2I2* → SiH2I2(g)", "rev-vdW-DF2": [0.53, 0.53, 11.8, 12.5, 13.1], "r²SCAN+rVV10": [0.53, 0.53, 11.7, 12.5, 13.1], "optB88-vdW": [0.63, 0.63, 10.7, 11.7, 12.3], "RPBE": [-0.24, 0.0, 13.0, 13.1, 13.1], "log10_prefactor": 17.2}, {"step": "SiH2I2* → SiH2I* + I*", "rev-vdW-DF2": [-1.33, 0.34, 9.0, 9.6, 10.1], "r²SCAN+rVV10": [-1.57, 0.24, 10.1, 10.5, 10.8], "optB88-vdW": [-1.15, 0.46, 7.8, 8.6, 9.2], "RPBE": [-1.03, 0.57, 6.6, 7.7, 8.4], "bonds_at_the_saddle": "Si–I 2.67 Å", "log10_prefactor": 12.7}, {"step": "SiH2I2* → SiHI2* + H*", "rev-vdW-DF2": [-1.18, 0.33, 9.1, 9.6, 10.0], "r²SCAN+rVV10": [-1.42, 0.27, 9.7, 10.2, 10.5], "optB88-vdW": [-1.0, 0.37, 8.6, 9.3, 9.7], "RPBE": [-0.93, 0.25, 9.9, 10.3, 10.6], "bonds_at_the_saddle": "Si–H 1.52 Å", "log10_prefactor": 12.5}]}, "the_precursor_alone": {"about": "One dose and purge of the precursor on the clean face at 400 °C, in rev-vdW-DF2's simulation.", "gases_given_off_less_taken_up_per_nm2": {"Cl2(g)": 14, "[CoCl2]2(g)": -13, "CoCl2(g)": -12, "SiCl4(g)": 9.1, "SiCl2(g)": 0.84}, "left_on_each_nm2": {"Cl*": 7.9, "Co*": 3.6, "CoCl*": 0.064, "CoCl2*": 0.058}, "doubt": "For its gases to leave at 400 °C, the model's crowding has to weaken their binding: Cl2's by at least 1.3 eV. On a real face they may stay, or react in another way.", "one_of_its_routes": "[CoCl2]2(g) → 2 Co(s) + 2 Cl2(g)", "steps": [{"step": "[CoCl2]2(g) → 2 CoCl2*", "values": "as above"}, {"step": "CoCl2* → CoCl* + Cl*", "times": "2", "values": "as above"}, {"step": "CoCl* → Co* + Cl*", "times": "2", "values": "as above"}, {"step": "2 Cl* → Cl2(g)", "times": "2", "values": "as above"}, {"step": "Co* → Co(s)", "times": "2", "values": "as above"}]}, "by_thermodynamics": {"about": "Each reactant's most favourable overall reaction by itself or with the film, whatever its rate, among the calculated solids and this network's gases, by rev-vdW-DF2's free energy at 300 °C.", "CoCl2": {"reaction": "3 CoSi2(s) + [CoCl2]2(g) → 5 CoSi(s) + SiCl4(g)", "electronic energy, and free energy at 200, 300 and 400 °C with each gas at 1 bar, in eV": {"rev-vdW-DF2": [-6.18, -5.7, -5.6, -5.5], "r²SCAN+rVV10": [-4.84, -4.35, -4.26, -4.16], "optB88-vdW": [-5.68, -5.19, -5.1, -5.0], "RPBE": [-5.32, -4.83, -4.74, -4.64]}, "agreement": "The functionals agree on the sign at 300 °C, where they differ by up to 1.34 eV, or 27% of its mean size."}, "SiH2I2": {"reaction": "SiH2I2(g) → 1/2 Si(s) + 1/2 SiI4(g) + H2(g)", "electronic energy, and free energy at 200, 300 and 400 °C with each gas at 1 bar, in eV": {"rev-vdW-DF2": [-0.11, -0.29, -0.32, -0.35], "r²SCAN+rVV10": [-0.06, -0.24, -0.27, -0.3], "optB88-vdW": [-0.1, -0.27, -0.3, -0.34], "RPBE": [0.06, -0.11, -0.14, -0.17]}, "agreement": "The functionals agree on the sign at 300 °C, where they differ by up to 0.18 eV, or 70% of its mean size."}}, "decomposition_in_the_gas": {"method": "Single points in Gaussian bases in our DFT code, on PBE0-D3(BJ) structures, for the single steps that a search with the learned potential OrbMol-v2 found likeliest. Saddles have transition-state theory's rates, and bonds that break without one a ceiling, from rejoining at every collision. The rates are for 10 Pa of the vapour in 100 Pa of N2, and are forward ones alone, so less is lost where the products rejoin. Surfaces, chains and routes of several steps aren't counted, and can be far faster. Against 5 measured rates of silanes' and aluminium alkyls' eliminations at high pressure, the rates were off by a mean factor of 18.1 in ωB97M-V, 19.8 in PBE0-D3(BJ) and 86.0 in r²SCAN-D4. As free-energy barriers, in ωB97M-V, 8 differences between them of over 0.2 eV (0.68 on average) were 29% off, and 100% had the right sign. So ωB97M-V missed our pass mark (tenfold, with differences under 50% off and 85% right in sign). No transition metal's rate was checked, nor the slowing at low pressure. These rates aren't in the simulation.", "CoCl2": {"fastest_at_400_°C": "CoCl2 → CoCl + Cl", "doubts": ["The splitting of Co2Cl4 isn't counted as decomposition. In ωB97M-V, under 0.1% of the formula units in 10 Pa are single CoCl2 at 100 °C, and 99.2% at 400 °C. The total lacks their reactions with each other, and the oligomers' own channels."], "log10 of a ceiling on the calculated channels' forward rate per second at 200, 300 and 400 °C": {"ωB97M-V": [-34.8, -26.1, -20.5], "PBE0-D3(BJ)": [-35.9, -26.8, -21.1], "r²SCAN-D4": [-36.8, -27.6, -21.7], "ωB97M(2)": [-34.3, -25.6, -20.1], "CCSD(T)": [-36.7, -27.6, -21.9]}}, "SiH2I2": {"fastest_at_400_°C": "SiH2I2 → SiHI + HI", "log10 of the calculated channels' forward rate per second at 200, 300 and 400 °C": {"ωB97M-V": [-13.2, -8.7, -5.7], "PBE0-D3(BJ)": [-14.2, -9.5, -6.2], "r²SCAN-D4": [-14.1, -9.3, -6.1], "ωB97M(2)": [-13.8, -9.3, -6.1], "CCSD(T)": [-13.5, -9.0, -5.8]}}}}, "simulated_growth": {"about": "Simulated every 25 °C. Growth is the metal's atoms a nm² in the last cycle, and counts from 0.15. It's unlimited, as in chemical vapour deposition, if it's over 30 or if a dose of the precursor by itself still deposits over a quarter as much after 200 to 1,900 s of it, on the shared steps, which lack any traps or routes that this cycle's add. That deposit may then still be changing, by tenfold or more. What one reactant deposits otherwise is named at about that share, and etching is a net loss of the metal. Such rates assume an endless supply of gas. Self-limited growth needn't be saturated, since the cycle may clear the residues that stop a reactant by itself. A window is where growth is self-limited, the metal's share of the deposit is within 9 at.% of the film's, the precursor doesn't go on depositing with its residues, and no foreign solid is named. One is named only if it's favoured at the end of every dose (in unlimited growth, of the precursor's), among the elements and the incomplete set of compounds, nearly all binary, that were calculated. The face also has to hold over one atom a nm² of each of its foreign elements, even if only in whole ligands, so a solid may be favoured within a window too. Of several, the one that gains most for each of its atoms is named, though another may be more stable. Where the cycles swing, and no solid passes that test in all of them, one that passes it in over half of them is named. All four functionals put every checked deposition from a halide, a carbonyl or RuO4 too far uphill, by about half of its enthalpy's mean size, so a lack of growth, or etching, may be false even where they agree.", "doubt": "For this halide the functionals may err downhill. rev-vdW-DF2's enthalpy of 1/2 [CoCl2]2(g) → Co(s) + Cl2(g) at 25 °C is 0.99 eV, 40% under ωB97M-V's 1.66 (which uses the metal's measured sublimation), and optB88-vdW's is near it. So their growth, above all by the precursor alone, may be false or begin too cold. Any metal from the precursor by itself grows at this compound face's rates, though it would soon cover the face, so such growth may be false. In rev-vdW-DF2 CoCl2's dose is over 10,000 times its vapour pressure at 50 to 225 °C, so it would probably just condense there. The model doesn't let it, so any growth there may be false. Growth counts as self-limited at 500 °C in optB88-vdW, though it's unlimited at a lower temperature. Only thresholds tell the two apart, so it may still rise in step with the dose. Near or below the simulated amounts of Cl*, DFT's layers rebuild the face or react, so their saturation is unsure, and a real face may go on reacting.", "rev-vdW-DF2": {"outcomes": {"50 to 75 °C": "no growth of CoSi2, with solid CoCl2 favoured", "100 to 225 °C": "no growth of CoSi2", "250 to 275 °C": "unlimited growth, off the film's composition, with solid CoCl2 favoured", "300 to 500 °C": "unlimited growth, off the film's composition", "525 to 650 °C": "unlimited growth, off the film's composition; a dose converts or removes nearly all of the main solid within reach, so the amounts may depend on that assumed depth"}, "°C": [100, 150, 200, 250, 300, 350, 400], "Co in a cycle": [0.0078, 0, 0.067, 0.2, 1.2, 5.2, 15], "Si in a cycle": [0, 0, -0.019, 0, 0, 0.019, 0.19], "Co from the precursor alone": [0, 0, 0.02, 0.19, 1.2, 5.0, 14], "still_changing_in_the_last_cycle": "250 °C", "earlier_cycles_that_did_grow_where_the_last_doesn't,_if_ten_or_more": {"225 °C": 29}, "where_the_layer_swings_from_cycle_to_cycle_so_that_the_last_ones'_mean_is_given": "575 °C", "at_225_°C_where_the_cycles_give_no_growth": {"left_on_each_nm2": {"Cl*": 8.1, "Co*": 3.4, "CoI*": 1.6, "CoI2*": 1.1}, "most_limiting_step": "2 Cl* → Cl2(g), in the dose and purge of CoCl2. Its barrier on the bare face is 3.61 eV. Made ten times faster both ways, it raises the growth a few cycles later from 0.098 to 0.67, the most of 11 tried that pile up no residue. Over the last 20 of 200 more cycles the mean growth is 0.64 with that haste, and 0.068 without."}}, "r²SCAN+rVV10": {"outcomes": {"50 to 225 °C": "no growth of CoSi2, with solid CoCl2 favoured", "250 to 325 °C": "no growth of CoSi2", "350 to 475 °C": "self-limited growth, off the film's composition", "500 to 600 °C": "self-limited growth, off the film's composition; a dose converts or removes nearly all of the main solid within reach, so the amounts may depend on that assumed depth", "625 to 650 °C": "self-limited growth; a dose converts or removes nearly all of the main solid within reach, so the amounts may depend on that assumed depth"}, "°C": [100, 150, 200, 250, 300, 350, 400], "Co in a cycle": [0, 0, 0.062, 0.0057, 0.034, 0.25, 1.2], "Si in a cycle": [0, 0, -0.027, 0, 0, 0, 0.045], "Co from the precursor alone": [0, 0, 0, 0, 0, 0.0083, 0], "still_changing_in_the_last_cycle": "225 to 250 °C", "earlier_cycles_that_did_grow_where_the_last_doesn't,_if_ten_or_more": {"225 °C": 32, "250 °C": 27, "275 °C": 13}, "at_325_°C_where_the_cycles_give_no_growth": {"left_on_each_nm2": {"Cl*": 8.0, "Co*": 2.4, "CoI2*": 2.1, "I*": 1.9}, "most_limiting_step": "SiH2I2* → SiHI2* + H*, in the dose and purge of SiH2I2. Its barrier on the bare face is 0.27 eV. Made ten times faster both ways, it raises the growth a few cycles later from 0.091 to 0.31, the most of 21 tried that pile up no residue. Over the last 20 of 200 more cycles the mean growth is 0.3 with that haste, and 0.091 without."}}, "optB88-vdW": {"outcomes": {"50 to 75 °C": "no growth of CoSi2, with solid CoCl2 favoured", "100 °C": "no growth of CoSi2", "125 °C": "no growth of CoSi2, with solid CoCl2 favoured", "150 to 300 °C": "no growth of CoSi2", "325 to 450 °C": "unlimited growth, off the film's composition", "475 °C": "unlimited growth, off the film's composition; a dose converts or removes nearly all of the main solid within reach, so the amounts may depend on that assumed depth", "500 °C": "self-limited growth; a dose converts or removes nearly all of the main solid within reach, so the amounts may depend on that assumed depth", "525 to 650 °C": "unlimited growth; a dose converts or removes nearly all of the main solid within reach, so the amounts may depend on that assumed depth"}, "°C": [100, 150, 200, 250, 300, 350, 400], "Co in a cycle": [0.011, 0, 0.05, 0.017, 0.15, 0.91, 2.9], "Si in a cycle": [-0.0065, 0, -0.032, 0, 0, 0.012, 0.14], "Co from the precursor alone": [0, 0, 0.0092, 0.015, 0.073, 0.36, 1.1], "earlier_cycles_that_did_grow_where_the_last_doesn't,_if_ten_or_more": {"225 °C": 26, "275 °C": 12, "300 °C": 14}, "at_300_°C_where_the_cycles_give_no_growth": {"left_on_each_nm2": {"Cl*": 7.9, "Co*": 3.1, "CoI*": 2.0, "CoI2*": 1.8}, "most_limiting_step": "2 Cl* → Cl2(g), in the dose and purge of CoCl2. Its barrier on the bare face is 3.59 eV. Made ten times faster both ways, it raises the growth a few cycles later from 0.15 to 0.8, the most of 19 tried that pile up no residue. Over the last 20 of 200 more cycles the mean growth is 0.8 with that haste, and 0.15 without."}}, "RPBE": {"outcomes": {"50 to 450 °C": "no growth of CoSi2", "475 to 650 °C": "self-limited growth, off the film's composition"}, "°C": [100, 150, 200, 250, 300, 350, 400], "Co in a cycle": [0, 0, 0, 0, 0, 0, 0.027], "Si in a cycle": [0, -0.016, 0, 0, 0, 0, 0], "Co from the precursor alone": [0, -0.041, 0.011, 0, 0, 0, 0], "still_changing_in_the_last_cycle": "175 °C", "where_the_film_loses_almost_only_Si,_which_can't_last": "150 °C", "earlier_cycles_that_did_grow_where_the_last_doesn't,_if_ten_or_more": {"200 °C": 15}, "at_400_°C_where_the_cycles_give_no_growth": {"left_on_each_nm2": {"Co*": 4.1, "CoCl*": 2.7, "CoI*": 1.1, "Cl*": 0.11}, "most_limiting_step": "SiH2I2* → SiHI2* + H*, in the dose and purge of SiH2I2. Its barrier on the bare face is 0.25 eV. Made ten times faster both ways, it raises the growth a few cycles later from 0.027 to 0.1, the most of 11 tried that pile up no residue. Over the last 20 of 200 more cycles the mean growth is 0.14 with that haste, and 0.027 without."}}, "rev-vdW-DF2, if every adsorbate crowds every other": {"50 to 100 °C": "no growth of CoSi2, with solid CoCl2 favoured", "125 to 225 °C": "no growth of CoSi2", "250 to 275 °C": "unlimited growth, off the film's composition, with solid CoCl2 favoured", "300 to 650 °C": "unlimited growth, off the film's composition"}, "rev-vdW-DF2, if a metal atom can join or leave the film with one halogen, as at a kink": {"50 to 75 °C": "no growth of CoSi2, with solid CoCl2 favoured", "100 to 225 °C": "no growth of CoSi2", "250 to 275 °C": "unlimited growth, off the film's composition, with solid CoCl2 favoured", "300 to 500 °C": "unlimited growth, off the film's composition", "525 to 650 °C": "unlimited growth, off the film's composition; a dose converts or removes nearly all of the main solid within reach, so the amounts may depend on that assumed depth"}}, "one_simulated_cycle": {"about": "Cycle 100 of rev-vdW-DF2's simulation at 250 °C, on each nm². Only the largest amounts are given.", "doses": [{"dose": "CoCl2", "gases_given_off_less_taken_up": {"Cl2(g)": 0.19, "[CoCl2]2(g)": -0.1, "CoCl2(g)": 0.0061}, "left_after_its_purge": {"Cl*": 8.1, "Co*": 3.5, "CoI2*": 2.5, "CoI*": 1.1, "I*": 0.051}, "change_in_solids": {"Co(s)": 0.21}}, {"dose": "SiH2I2", "gases_given_off_less_taken_up": {"HCl(g)": 0.0054}, "left_after_its_purge": {"Cl*": 8.1, "Co*": 3.5, "CoI2*": 2.5, "CoI*": 1.1, "I*": 0.051}, "change_in_solids": {}}]}, "simulated_window_up_to_400_°C": {"rev-vdW-DF2": "none", "r²SCAN+rVV10": "none", "optB88-vdW": "none", "RPBE": "none", "agreement": "No functional has one.", "rev-vdW-DF2, if every adsorbate crowds every other": "none", "rev-vdW-DF2, if the steps whose tops weren't found have no barrier": "none", "rev-vdW-DF2, if a metal atom can join or leave the film with one halogen, as at a kink": "none", "self-limited growth, without the window's other conditions": {"rev-vdW-DF2": "none", "r²SCAN+rVV10": "350 to 400 °C", "optB88-vdW": "none", "RPBE": "none"}}}